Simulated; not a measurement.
{"material": "amorphous SiO₂/largely crystalline HfO₂ with an oxide layer of 75% Be and 25% Ge", "family": "dipole layers between amorphous silica and largely crystalline hafnia", "design": {"dopant": "Be", "codopant": "Ge", "share": 25}, "added_cations_1e14_per_cm2": {"Be": 5.44, "Ge": 1.81}, "method": "Learned potentials made this structure. NEP89 quenched the two films, and PET-MAD relaxed them, and then, with every mass set to 25 u, melted the middle of the stack at 5000 K, held it at 3200 K for 4.5 ps, cooled it to 1400 K in 9 ps and then to 100 K, and relaxed it. r²SCAN at 500 eV (PAW, Γ point, dipole correction) then relaxed it for up to 12 steps, towards 0.12 eV/Å. Atoms tagged 0 stayed where the potentials put them, and those tagged 2 moved as one body. The undoped stacks' and crystalline oxides' values were calculated beforehand in the DFT code, with the same PAW files. A threshold shift is the vacuum step of a blank, which is the same stack with a layer of HfO₂, less this stack's.", "check_against_measurements": "This method missed its check: for six elements, differences between mean shifts were 0.32 V off, where 0.25 was allowed and predicting no change gives 0.44. That supports a large change's direction, and not its size. The other quantities are unchecked. No measured shift was compared for Be. No measured shift was compared for Ge.", "limits": "There is no silicon channel, gate metal or fixed charge, and the layer was put at the interface by hand. The potentials have no explicit long-range electrostatics. PET-MAD's energies favour large dipoles more than r²SCAN's do, so it probably exaggerates differences between layers. The slab's free faces can set its gap. The melt's height is fixed by an assumed volume for each oxide, which the added thickness mostly repeats.", "note": "This is one small glass. Its step scatters from glass to glass by 0.6 to 1.2 V, depending on the layer, so only the mean of many is a prediction. A state's shares are as the DFT code divides it among the atoms, and another division would give other shares.", "zero_of_the_shifts": "The blank only adds HfO₂ to HfO₂, which should shift nothing, yet its vacuum step lies 0.26 ± 0.05 V from that of the stack with no layer, for an unknown cause. So the zero of these shifts is unsure by about that much, and those from the blank were mostly more negative than the measured ones.", "threshold_shift_of_all_cells_V": {"mean": 0.095, "standard_error": 0.079, "cells": 124, "mean_from_the_stack_with_no_layer": 0.355}, "r2SCAN": {"vacuum_step_hafnia_less_silica_eV": -1.764, "slab_gap_eV": 3.954, "highest_filled_state_shares": {"O": 0.96, "Si": 0.03, "Hf": 0.01, "Be": 0.01, "Ge": 0.0}, "lowest_empty_state_shares": {"O": 0.39, "Si": 0.0, "Hf": 0.61, "Be": 0.0, "Ge": 0.0}, "threshold_shift_V": -0.058, "largest_force_left_eV_per_angstrom": 0.083, "dopants": {"Be": {"effective_coordination_number": 3.54, "oxygen_bond_angstrom": 1.618, "share_of_its_oxygens_on_Si": 0.26, "share_of_its_oxygens_on_Hf": 0.89}, "Ge": {"effective_coordination_number": 3.98, "oxygen_bond_angstrom": 1.748, "share_of_its_oxygens_on_Si": 0.62, "share_of_its_oxygens_on_Hf": 0.25}}, "Si_O_Si_bridges": 42, "oxygens_on_one_Si": 13, "O_O_bonds": 0}, "structure_from_the_learned_potentials": {"cell_angstrom": [10.5, 10.5, 28.0], "elements": "O O Si O O O O O O Si Si Si Si O O Si O Si O O O Si Si O O Si O O Si O O O O Si O Si Si O O Si O O O O O O O O Si O O O Si O O O O Si Si Si Si O Si Si O O O O O Si O O Hf O O Hf O Hf Hf O O O Hf Hf O O Hf O Hf O Hf O O O Hf O Hf O O O O O Hf O O O O O O O O O O O O O O O O Hf O O Hf Hf O O O Hf O O Hf Hf O O O Hf O O Hf Hf O Hf Hf Hf Be O O O O Ge O Be O O Be Be Be Ge O O O Be", "tags": "110010010100100011101110111010101001111001101001011001010110000100111010212121212121211122222212111112212222111211112111111211222211222212212122111111111111111111", "positions_angstrom": [[10.358, 10.47, 12.098], [4.223, 8.663, 9.872], [0.344, 5.976, 6.219], [9.718, 9.804, 5.407], [4.278, 2.908, 10.434], [4.152, 6.838, 7.906], [7.251, 0.693, 5.292], [8.582, 3.88, 11.592], [0.529, 8.757, 7.526], [6.735, 9.009, 10.965], [0.458, 9.596, 8.898], [3.5, 6.407, 6.479], [5.376, 5.756, 14.204], [6.832, 5.11, 6.769], [0.654, 3.058, 7.95], [5.507, 4.121, 6.637], [6.787, 10.186, 9.819], [9.668, 9.171, 11.408], [8.042, 5.672, 9.147], [6.113, 8.684, 7.911], [1.652, 2.414, 10.259], [5.593, 3.502, 9.731], [7.086, 6.099, 10.367], [4.323, 5.068, 6.022], [1.674, 9.167, 9.898], [3.042, 9.42, 10.686], [6.504, 6.299, 15.222], [5.189, 3.599, 8.145], [0.466, 2.092, 9.231], [5.562, 2.706, 5.765], [5.883, 5.005, 10.309], [8.28, 10.356, 7.495], [8.402, 1.439, 12.245], [6.818, 10.139, 8.178], [4.544, 0.043, 5.375], [3.042, 2.062, 11.004], [5.292, 9.813, 15.695], [6.563, 7.6, 10.176], [9.673, 9.196, 9.783], [5.759, 1.071, 5.929], [3.595, 9.379, 7.526], [4.44, 7.006, 13.639], [6.885, 2.558, 10.134], [9.48, 6.137, 7.148], [2.902, 2.466, 12.55], [8.721, 3.647, 7.499], [3.735, 7.748, 5.517], [3.366, 0.491, 10.809], [0.486, 8.895, 5.892], [9.509, 2.158, 9.912], [7.83, 6.271, 11.824], [1.92, 6.02, 6.696], [4.563, 8.34, 8.33], [5.634, 9.044, 12.162], [1.916, 9.595, 5.447], [4.232, 4.79, 14.904], [0.292, 7.362, 5.322], [4.399, 8.566, 13.075], [9.578, 0.841, 13.365], [8.717, 0.44, 6.023], [3.476, 9.358, 5.897], [0.119, 4.393, 5.74], [10.071, 3.192, 6.734], [8.307, 2.418, 10.959], [9.642, 1.796, 6.022], [0.574, 0.648, 8.522], [3.057, 8.769, 12.189], [8.642, 1.55, 14.688], [3.133, 0.383, 19.008], [8.234, 5.179, 7.636], [10.324, 7.872, 12.12], [5.866, 0.78, 7.525], [6.55, 5.933, 21.182], [8.26, 2.567, 17.132], [4.802, 7.047, 20.891], [6.55, 6.822, 17.349], [6.549, 4.56, 22.654], [4.696, 4.37, 18.621], [1.303, 3.27, 22.282], [10.006, 5.735, 18.908], [3.052, 4.561, 22.653], [6.528, 0.362, 18.734], [8.302, 8.52, 22.278], [2.851, 1.781, 17.26], [1.304, 9.775, 20.695], [1.524, 7.404, 14.63], [8.213, 4.172, 18.552], [10.029, 3.184, 18.831], [3.05, 5.933, 21.179], [3.051, 9.81, 22.654], [10.052, 0.687, 21.178], [10.051, 4.563, 22.654], [3.052, 2.12, 22.708], [6.552, 7.37, 22.707], [10.064, 1.62, 17.449], [1.303, 4.524, 20.698], [1.447, 9.53, 18.625], [1.903, 5.74, 17.01], [1.313, 0.338, 17.098], [4.595, 6.015, 17.408], [9.114, 6.63, 14.735], [8.3, 4.525, 20.699], [8.302, 3.269, 22.281], [8.839, 10.488, 16.915], [10.052, 2.122, 22.706], [3.051, 7.369, 22.704], [4.802, 1.798, 20.891], [10.052, 7.373, 22.706], [8.426, 7.687, 17.486], [3.156, 2.269, 15.197], [6.571, 5.624, 19.053], [8.3, 9.774, 20.694], [10.322, 8.397, 18.699], [10.05, 0.432, 19.088], [4.616, 2.993, 17.019], [1.154, 2.915, 16.973], [8.301, 7.049, 20.89], [3.04, 8.268, 18.276], [7.952, 5.256, 16.911], [6.376, 1.817, 17.127], [6.466, 8.334, 18.879], [6.41, 3.138, 18.721], [10.218, 7.992, 14.06], [6.551, 0.684, 21.181], [6.19, 2.69, 15.227], [2.962, 5.669, 19.171], [10.051, 9.813, 22.647], [1.303, 8.52, 22.278], [4.801, 9.771, 20.697], [1.303, 1.801, 20.891], [8.35, 9.428, 18.55], [1.242, 4.386, 18.53], [4.802, 4.522, 20.696], [6.552, 2.12, 22.707], [6.552, 9.811, 22.653], [4.802, 8.517, 22.28], [5.361, 8.504, 16.65], [8.301, 1.801, 20.89], [3.051, 0.684, 21.182], [2.332, 5.712, 15.094], [1.301, 7.05, 20.889], [4.841, 9.478, 18.553], [10.051, 5.935, 21.182], [4.802, 3.269, 22.28], [4.652, 3.202, 15.362], [6.718, 0.021, 15.594], [1.422, 4.271, 14.201], [8.242, 4.245, 14.376], [2.919, 3.174, 18.778], [7.766, 4.817, 12.789], [6.007, 4.827, 13.051], [3.159, 6.627, 17.938], [8.097, 9.119, 11.795], [9.338, 9.861, 14.311], [7.684, 2.779, 14.758], [9.666, 7.089, 18.229], [8.133, 5.58, 15.348], [1.904, 2.594, 13.961], [4.421, 9.543, 14.378], [4.547, 0.334, 16.813], [0.493, 1.606, 13.891], [8.326, 0.106, 15.38]]}, "structure_after_r2SCAN": {"cell_angstrom": [10.5, 10.5, 28.0], "elements": "O O Si O O O O O O Si Si Si Si O O Si O Si O O O Si Si O O Si O O Si O O O O Si O Si Si O O Si O O O O O O O O Si O O O Si O O O O Si Si Si Si O Si Si O O O O O Si O O Hf O O Hf O Hf Hf O O O Hf Hf O O Hf O Hf O Hf O O O Hf O Hf O O O O O Hf O O O O O O O O O O O O O O O O Hf O O Hf Hf O O O Hf O O Hf Hf O O O Hf O O Hf Hf O Hf Hf Hf Be O O O O Ge O Be O O Be Be Be Ge O O O Be", "tags": "110010010100100011101110111010101001111001101001011001010110000100111010212121212121211122222212111112212222111211112111111211222211222212212122111111111111111111", "positions_angstrom": [[10.303, 10.471, 12.131], [4.226, 8.687, 9.867], [0.344, 5.976, 6.219], [9.718, 9.804, 5.407], [4.253, 2.923, 10.431], [4.152, 6.838, 7.906], [7.251, 0.693, 5.292], [8.53, 3.865, 11.616], [0.529, 8.757, 7.526], [6.693, 9.0, 10.959], [0.458, 9.596, 8.898], [3.5, 6.407, 6.479], [5.271, 5.765, 14.166], [6.832, 5.11, 6.769], [0.654, 3.058, 7.95], [5.507, 4.121, 6.637], [6.761, 10.186, 9.82], [9.628, 9.178, 11.415], [8.04, 5.667, 9.148], [6.113, 8.684, 7.911], [1.624, 2.414, 10.264], [5.573, 3.499, 9.727], [7.067, 6.098, 10.354], [4.323, 5.068, 6.022], [1.674, 9.166, 9.877], [3.03, 9.44, 10.663], [6.385, 6.345, 15.176], [5.189, 3.599, 8.145], [0.448, 2.091, 9.229], [5.562, 2.706, 5.765], [5.872, 4.999, 10.302], [8.28, 10.356, 7.495], [8.337, 1.426, 12.225], [6.818, 10.139, 8.178], [4.544, 0.043, 5.375], [3.018, 2.077, 11.0], [5.15, 9.877, 15.651], [6.542, 7.595, 10.159], [9.672, 9.21, 9.791], [5.759, 1.071, 5.929], [3.595, 9.379, 7.526], [4.32, 7.016, 13.626], [6.861, 2.553, 10.117], [9.48, 6.137, 7.148], [2.863, 2.49, 12.544], [8.721, 3.647, 7.499], [3.735, 7.748, 5.517], [3.353, 0.508, 10.808], [0.486, 8.895, 5.892], [9.492, 2.171, 9.914], [7.788, 6.265, 11.821], [1.92, 6.02, 6.696], [4.563, 8.34, 8.33], [5.596, 9.007, 12.167], [1.916, 9.595, 5.447], [4.127, 4.812, 14.873], [0.292, 7.362, 5.322], [4.322, 8.575, 13.05], [9.492, 0.873, 13.365], [8.717, 0.44, 6.023], [3.476, 9.358, 5.897], [0.119, 4.393, 5.74], [10.071, 3.192, 6.734], [8.273, 2.415, 10.948], [9.642, 1.796, 6.022], [0.574, 0.648, 8.522], [3.002, 8.777, 12.152], [8.538, 1.612, 14.683], [2.951, 0.438, 18.965], [8.234, 5.179, 7.636], [10.257, 7.871, 12.137], [5.866, 0.78, 7.525], [6.356, 5.986, 21.138], [8.079, 2.639, 17.097], [4.608, 7.1, 20.847], [6.376, 6.876, 17.308], [6.355, 4.613, 22.61], [4.512, 4.434, 18.576], [1.109, 3.323, 22.238], [9.815, 5.802, 18.871], [2.858, 4.614, 22.609], [6.342, 0.416, 18.707], [8.108, 8.573, 22.234], [2.668, 1.846, 17.214], [1.11, 9.828, 20.651], [1.433, 7.489, 14.633], [8.037, 4.231, 18.518], [9.855, 3.242, 18.787], [2.856, 5.986, 21.136], [2.857, 9.863, 22.61], [9.858, 0.74, 21.134], [9.857, 4.616, 22.611], [2.858, 2.173, 22.665], [6.358, 7.422, 22.663], [9.883, 1.689, 17.401], [1.109, 4.577, 20.654], [1.266, 9.594, 18.579], [1.74, 5.779, 16.949], [1.13, 0.403, 17.058], [4.409, 6.087, 17.357], [9.01, 6.704, 14.773], [8.106, 4.578, 20.655], [8.108, 3.322, 22.238], [8.644, 10.553, 16.896], [9.858, 2.174, 22.662], [2.857, 7.422, 22.66], [4.608, 1.851, 20.848], [9.858, 7.425, 22.662], [8.234, 7.752, 17.478], [3.016, 2.327, 15.173], [6.378, 5.678, 19.01], [8.106, 9.827, 20.65], [10.16, 8.451, 18.634], [9.864, 0.496, 19.047], [4.449, 3.054, 16.995], [0.978, 2.979, 16.929], [8.107, 7.102, 20.846], [2.857, 8.323, 18.222], [7.79, 5.32, 16.888], [6.199, 1.882, 17.116], [6.262, 8.382, 18.86], [6.229, 3.198, 18.701], [10.118, 8.046, 14.071], [6.357, 0.737, 21.137], [6.059, 2.754, 15.218], [2.773, 5.735, 19.124], [9.857, 9.866, 22.604], [1.109, 8.573, 22.234], [4.607, 9.824, 20.653], [1.109, 1.854, 20.847], [8.158, 9.494, 18.516], [1.064, 4.45, 18.474], [4.608, 4.575, 20.652], [6.358, 2.172, 22.664], [6.358, 9.864, 22.609], [4.608, 8.57, 22.236], [5.228, 8.573, 16.61], [8.107, 1.853, 20.846], [2.857, 0.737, 21.138], [2.245, 5.787, 15.05], [1.107, 7.102, 20.845], [4.654, 9.526, 18.508], [9.857, 5.988, 21.138], [4.608, 3.322, 22.236], [4.519, 3.252, 15.338], [6.566, 0.09, 15.532], [1.354, 4.36, 14.116], [8.136, 4.303, 14.388], [2.738, 3.238, 18.735], [7.681, 4.815, 12.775], [5.916, 4.844, 13.017], [2.974, 6.691, 17.89], [8.054, 9.118, 11.786], [9.227, 9.915, 14.326], [7.578, 2.844, 14.794], [9.488, 7.152, 18.18], [8.003, 5.652, 15.331], [1.805, 2.667, 13.905], [4.295, 9.573, 14.334], [4.381, 0.387, 16.761], [0.387, 1.69, 13.864], [8.174, 0.172, 15.35]]}, "run_times": ["melt and quench of 2 cells with the learned potential PET-MAD, 64 runs (162 atoms): 2,275 to 5,627 s each on 4 vCPUs (AMD EPYC, Intel Xeon).", "r²SCAN relaxation, 128 runs (162 atoms): 109 to 960 s each on 16 vCPUs (AMD EPYC, Intel Xeon).", "HSE06 single point, 4 runs (162 atoms): 334 to 816 s each on 16 vCPUs (AMD EPYC, Intel Xeon)."]}